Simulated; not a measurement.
{"material": "amorphous Si₆₇B₃₃ oxynitride with 38% N", "nominal_atomic_percent": {"B": 12.98, "N": 23.05, "O": 37.61, "Si": 26.36}, "how_its_cells_were_made": "The learned potential PET-MAD-S 1.6 cooled 6 melts of about 100 atoms (starting temperature 3900 to 4400 K) at 110 to 120 K/ps, with its pressure corrected to DFT's, to 45% of their starting temperature, and then to 300 K in a few ps. VASP, in r²SCAN+rVV10 without spin, then relaxed each glass's atoms and volume at 0 K. Springs kept the hot anions from pairing. So fast a quench leaves more disorder than a real glass has, and the composition may really crystallise or unmix.", "caution": "Some of these results are doubtful; see the notes after them.", "cells": 6, "density": {"method": "The volume that VASP's r²SCAN+rVV10 gave after the learned potential's quench.", "known_error": "It was 4% from the measured density (root mean square) in 45 oxide glasses and dense films.", "g_per_cm3": 2.46}, "thermal_conductivity": {"method": "Calculated by the harmonic theory of Allen and Feldman, in r²SCAN+rVV10 without spin, by our plane-wave PAW DFT code. That relaxed each cell's atoms again at its volume, to 0.003 eV/Å, and found its force constants by perturbation theory, at 500 eV and Γ. They were interpolated to 4×4×4 wavevectors, with the long-ranged forces of the Born charges. A mode's diffusivity sums its couplings to the others by the heat flux, and we gave that sum's delta function a Gaussian's standard deviation of 1.7 to 1.9 meV, which is four spacings of the lower half of the modes. The modes have Bose–Einstein statistics, and the structure is frozen at every temperature. Anharmonicity, the long free paths of sound waves, any electrons' heat and a film's interfaces are left out.", "known_error": "It usually reads low, and it failed its check on films. For about 55 bulk oxide glasses at room temperature, it gave a median 0.8 of the measured value, and 0.65 to 1.1 for eight in ten. About a quarter of those were measured as diffusivities, which we multiplied by our own heat capacities. For 19 oxide and nitride films the median was 0.8 too, but that range was 0.5 to 1.6, and it predicted the changes between one laboratory's films no better than assuming none. In–Zn and In–Ga–Zn oxides read 0.45 to 0.75, and no oxide of Hf or Zr could be checked. Other temperatures are nearly unchecked, and the cold values can be much lower still, as Si₃N₄'s was at 100 K.", "numerical_tests": "In tests on three to fourteen oxide cells each, other k-points, a higher cutoff or HSE06 moved the value at 300 K by under 2%. Twice the atoms moved Al₂O₃'s by 2%, and SiO₂'s by −1 ± 8%. VASP's force constants, with our own sum, agreed within 3% in two cells.", "at_300_k_w_per_m_k": 0.973, "its_standard_error_over_the_cells": 0.02, "by_cell_at_300_k_w_per_m_k": {"1": 0.904, "2": 1.04, "3": 1.02, "4": 0.976, "5": 0.968, "6": 0.93}, "thermal_diffusivity_at_300_k_mm2_per_s": 0.526, "by_temperature_w_per_m_k": {"100 K": 0.412, "150 K": 0.617, "200 K": 0.77, "250 K": 0.885, "300 K": 0.973, "400 K": 1.1, "500 K": 1.18, "600 K": 1.23}}, "minimum_thermal_conductivity": {"method": "Cahill and Pohl's formula, for comparison, with the speeds of sound from Voigt's averages of VASP's r²SCAN+rVV10 elastic constants. For those a learned potential proposed how the ions follow a strain.", "known_error": "For about 75 oxides and nitrides, the value at 300 K was a median 1.0 times the measured one, and 0.7 to 1.6 for eight in ten. Such cells' Young's moduli average about a fifth under the measured ones, so the speeds are probably a tenth low.", "longitudinal_and_transverse_speeds_km_per_s": [7.54, 4.36], "at_300_k_w_per_m_k": 1.3, "at_high_temperature_w_per_m_k": 1.7}, "thermodynamics": {"method": "Our harmonic sums over the same r²SCAN+rVV10 modes of our DFT code, at constant volume.", "known_error": "They weren't checked against measurements. They leave out anharmonicity, expansion, the glass transition and the configurational entropy.", "heat_capacity_j_per_g_k": {"100 K": 0.227, "150 K": 0.383, "200 K": 0.523, "250 K": 0.646, "300 K": 0.752, "400 K": 0.918, "500 K": 1.03, "600 K": 1.12}, "vibrational_entropy_at_300_k_j_per_k_and_mole_of_atoms": 11.5, "zero_point_energy_mev_per_atom": 116.0}, "vibrations": {"method": "Our sums over the same harmonic r²SCAN+rVV10 modes and Allen–Feldman diffusivities of our DFT code, with the cells pooled. A participation ratio is 1 where all atoms share a mode's energy equally.", "known_error": "They weren't checked against measurements. In four cells of various glasses, VASP's wavenumbers agreed within about 5 cm⁻¹ (root mean square). So small a cell describes the lowest band poorly, and overstates a localised mode's participation ratio.", "columns": ["per cent of the modes", "their mean diffusivity in mm²/s", "per cent of the conductivity at 300 K", "their mean participation ratio at Γ", "per cent of the infrared intensity at Γ, by the Born charges of every cell"], "by_wavenumber_per_cm": {"0 to 100": [3.1, 1.075, 11.6, 0.35, 0.0], "100 to 200": [9.7, 0.74, 24.0, 0.44, 0.2], "200 to 300": [10.6, 0.663, 21.8, 0.44, 0.6], "300 to 400": [11.6, 0.532, 17.2, 0.45, 2.3], "400 to 500": [10.7, 0.403, 10.4, 0.44, 5.7], "500 to 600": [7.1, 0.341, 4.9, 0.4, 4.1], "600 to 700": [7.8, 0.293, 3.8, 0.3, 3.7], "700 to 800": [7.2, 0.271, 2.6, 0.31, 6.2], "800 to 900": [6.9, 0.201, 1.4, 0.25, 11.5], "900 to 1000": [6.2, 0.177, 0.8, 0.18, 14.6], "1000 to 1100": [5.9, 0.191, 0.7, 0.17, 15.8], "1100 to 1200": [4.9, 0.206, 0.4, 0.14, 9.8], "1200 to 1300": [3.2, 0.21, 0.2, 0.12, 9.6], "1300 to 1400": [2.7, 0.248, 0.2, 0.1, 8.2], "1400 to 1500": [1.7, 0.179, 0.1, 0.07, 3.9], "1500 to 1600": [0.3, 0.064, 0.0, 0.03, 1.0], "1800 to 1900": [0.1, 0.043, 0.0, 0.02, 0.5], "1900 to 2000": [0.2, 0.055, 0.0, 0.02, 1.3], "2000 to 2100": [0.1, 0.112, 0.0, 0.02, 0.5]}}, "dielectric_response": {"method": "Perturbation theory in r²SCAN+rVV10 by our DFT code, on a shifted 2×2×2 mesh, with the ions' part from the harmonic modes at Γ. One soft mode can dominate that part in a cell, so these are medians over every cell.", "known_error": "These weren't themselves checked against measurements. In 356 oxide cells both constants were a median 2% above those of a method in VASP, whose static constant erred by about 25% against measured oxides. That one was 1.6 to 1.8 times too high for five of nine films with much La or Zr, and only 0.4 to 0.6 of the four highest measured constants, those of Nb₂O₅, SrTa₂O₆, LaLuO₃ and a bismuth borate.", "electronic_dielectric_constant": 2.81, "static_dielectric_constant": 5.13, "mean_born_charges_e": {"B": 2.13, "N": -2.06, "O": -1.75, "Si": 3.25}}, "notes_on_the_results": {"caution": ["In these cells, as last relaxed in r²SCAN+rVV10 by our DFT code, boron has only two neighbours within 2 Å at 8 of 78 sites. The learned potential's fast quench often leaves such atoms, which a real glass needn't have. In r²SCAN+rVV10, cells with them typically have a harmonic mode at 1,800 to 2,100 cm⁻¹, which cells without them lack."]}, "run_times": ["r²SCAN+rVV10 relaxation, perturbation theory with a field and Allen–Feldman sums in our DFT code, 6 runs (99 to 102 atoms): 344 to 422 s each on 16 vCPUs (AMD EPYC)."]}